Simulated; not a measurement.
{"formula": "SnCl2", "space_group": "Pnma", "property": "relaxed structure and ground state", "method": {"name": "PBE0", "program": "dft", "in_general": "The crystal is relaxed with density functional theory in a plane-wave PAW code, using PBE0, a hybrid functional with a quarter of exact exchange, with spin. DFT starts from a learned potential's guess (PET-MAD or PET-OMat) where that lies near the starting structure, and from the starting structure too where the guess goes far. A few collinear magnetic orders are tried wherever a moment survives, and the relaxation keeps the starting symmetry unless such an order lowers it. All this is at 0 K, for perfectly ordered crystals, without zero-point energy, spin–orbit coupling, a Hubbard U or long-range dispersion forces. Here r²SCAN relaxes each crystal first and searches its magnetic orders. PBE0 then relaxes it again on a coarser k-mesh, and its energy is corrected to the usual mesh by the change that r²SCAN shows between the two. In HSE06, where we tested it, that leaves an error of about 2 meV per atom in an insulator, and up to 20 in a metal. Where both functionals give a crystal no moments and a gap of over 0.15 eV, and r²SCAN shows that the coarser mesh displaces its structure, that is corrected in the same way."}, "structure": {"cell": {"a": 8.176, "b": 4.272, "c": 10.293}, "sites": [["Sn", "4c", 0.2263, 0.25, 0.0474], ["Cl", "4c", 0.0141, 0.25, 0.8629], ["Cl", "4c", 0.1477, 0.25, 0.4154]], "relaxed_in": "PBE0", "starting_structure": "a measured one from the Crystallography Open Database", "before_relaxation": {"space_group": "Pnma", "cell": {"a": 7.793, "b": 4.43, "c": 9.207}, "sites": [["Sn", "4c", 0.231, 0.25, 0.074], ["Cl", "4c", 0.022, 0.25, 0.845], ["Cl", "4c", 0.144, 0.25, 0.425]]}}, "values": {"volume_Å3_per_atom": 29.96, "density_g_per_cm3": 3.5, "formation_energy_eV_per_atom": -1.033, "band_gap_eV": 4.66, "least_direct_gap_eV": 4.76, "magnetic_order": "none"}, "measured": ["Measured at an unlisted temperature: a = 7.793 Å, b = 4.430 Å and c = 9.207 Å (Acta Crystallographica 14, 1002, 1961; COD 2310517). The relaxed volume is 13.1% larger. In the measured cell, the relaxed fractional coordinates put every atom within 0.25 Å of its measured place."], "notes_on_the_results": {"notes": ["Relaxed SnCl₂: space group Pnma, 12 atoms in the primitive cell, 29.96 Å³ per atom, 3.50 g/cm³", "Neighbours: Sn has 5 Cl (1 at 2.57, 2 at 2.73 and 2 at 3.05 Å) [1 more Cl at 3.47 Å]. Cl1 has 3 Sn (1 at 2.57 and 2 at 3.05 Å). Cl2 has 2 Sn at 2.73 Å (103° apart).", "The strongest bonds, judged by their lengths, form chains, and the shortest contact between those is Sn–Cl at 3.05 Å.", "Formation energy: −1.033 eV per atom, from grey Sn (space group Fd-3m) and Cl₂ molecules.", "Magnetism: no moments.", "r²SCAN had relaxed the crystal to 27.87 Å³ per atom.", "Band gap (PBE0): 4.66 eV, indirect, from a point near k = (0, 0.22, 0) to the zone-boundary point k = (0.5, 0, 0.5). The least direct gap is 4.76 eV, at a point near k = (0.39, 0, 0.2). On this structure r²SCAN's gap is 3.43 eV, and its least direct gap is 3.51 eV. Here k is in the reciprocal axes of the conventional cell."]}, "run_times": {"this_calculation": ["r²SCAN single point, 3 runs (12 atoms): from 9 s (8 k-points) to 17 s (120 k-points) on 4 vCPUs (AMD EPYC), summing to 43 s.", "r²SCAN relaxation (12 atoms, 36 k-points, 9 steps): 71 s on 4 vCPUs (Intel Xeon).", "r²SCAN relaxation (12 atoms, 120 k-points, 2 steps): 22 s on 16 vCPUs (Intel Xeon).", "PBE0 relaxation, 2 runs (12 atoms, 8 k-points): 63 s (2 steps) and 6.6 min (12 steps) on 16 vCPUs (Intel Xeon).", "r²SCAN single point with band energies (12 atoms, 36 k-points, bands at 56 k-points): 4 s on 16 vCPUs (AMD EPYC).", "r²SCAN single point with band energies, 3 runs (12 atoms, 36 k-points): from 9 s (bands at 10 k-points) to 11 s (bands at 25 k-points) on 4 vCPUs (AMD EPYC), summing to 30 s.", "PBE0 single point with band energies (12 atoms, 20 k-points, bands at 3 k-points): 47 s on 16 vCPUs (AMD EPYC).", "Together these used 2.5 vCPU-hours."]}}